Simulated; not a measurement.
{"formula": "AgAu3Sn", "space_group": "Cmcm", "property": "Mössbauer parameters", "of": {"nucleus": "197Au"}, "method": {"name": "r²SCAN", "program": "dft", "known_error": "Those of linear gold(I) were 11 to 38% too small, and those of square-planar gold(III) up to 1.9 mm/s off, most of all where the measured one is near zero."}, "notes": ["Spin–orbit coupling is left out, which can move the gradients at and beside Au and Sn. In our tests it moved some heavy elements' by next to nothing, and Bi's in Bi₂Se₃ by over half."], "structure": {"cell": {"a": 5.108, "b": 14.507, "c": 5.127}, "sites": [["Ag", "4c", 0, 0.1454, 0.25], ["Au", "4c", 0, 0.5513, 0.25], ["Au", "4c", 0, 0.7492, 0.25], ["Au", "4c", 0, 0.9487, 0.25], ["Sn", "4c", 0, 0.3527, 0.25]], "relaxed_in": "r²SCAN", "starting_structure": "a calculated one from the Alexandria database"}, "values": {"sites": {"Au1": {"isomer_shift_mm_per_s": null, "quadrupole_splitting_mm_per_s": -1.21, "Vzz_1e21_V_per_m2": -11.0, "asymmetry": 0.49, "Vzz_axis": "along b (along its bonds to Au and Sn)"}, "Au2": {"isomer_shift_mm_per_s": null, "quadrupole_splitting_mm_per_s": -2.09, "Vzz_1e21_V_per_m2": -19.7, "asymmetry": 0.06, "Vzz_axis": "along b (towards a neighbouring Au)"}, "Au3": {"isomer_shift_mm_per_s": null, "quadrupole_splitting_mm_per_s": -1.38, "Vzz_1e21_V_per_m2": -12.7, "asymmetry": 0.37, "Vzz_axis": "along b (along its bonds to Ag and Au)"}}}, "ground_state": {"method": "r²SCAN", "program": "dft", "energy_above_hull_meV_per_atom": 60, "magnetic_order": "none"}, "notes_on_the_results": {"notes": ["The parameters are for atoms at rest. Velocities are for the γ ray of 77.3 keV. The splitting has the sign of eQVzz, for the ground level's tabulated quadrupole moment Q of +547 mb (Stone, IAEA, INDC(NDS)-0833, 2021). A site's number counts its element's sites in the structure's order.", "At Au1 the isomer shift comes out as +0.90 mm/s.", "At Au2 the isomer shift comes out as +2.13 mm/s.", "At Au3 the isomer shift comes out as +0.93 mm/s.", "By Löwdin's projections in the DFT code, Au1's d orbitals hold 9.73 electrons, and dxy + dx²−y² − (dxz + dyz)/2 − dz² is +0.03, with z along the axis of Vzz; Au2's d orbitals hold 9.73 electrons, and dxy + dx²−y² − (dxz + dyz)/2 − dz² is +0.01, with z along the axis of Vzz; Au3's d orbitals hold 9.75 electrons, and dxy + dx²−y² − (dxz + dyz)/2 − dz² is 0.00, with z along the axis of Vzz. These counts move charge from anions to cations, so they compare only between sites with like neighbours, and to about 0.03 electron. A positive imbalance makes Vzz more positive, but uneven p orbitals, which aren't counted, often outweigh it.", "The isomer shift is against a source in Pt, from the density at the nucleus by a straight line that is fitted to the measured shifts of 12 sites. It misses those by nearly a fifth of their range, so the shift isn't given as a value.", "The remaining notes are on the crystal's structure and ground state.", "The crystal's relaxation began in space group C2/c with 10 atoms in the primitive cell, and ended within 0.03 Å of the higher symmetry of space group Cmcm."]}, "run_times": {"this_property": ["r²SCAN single point with electric field gradients (10 atoms, 2,112 k-points): 83 s on 16 vCPUs (Intel Xeon).", "r²SCAN single point with electric field gradients on a coarser k-mesh as a check (10 atoms, 972 k-points): 30 s on 16 vCPUs (Intel Xeon).", "r²SCAN single point (10 atoms, 480 k-points): 22 s on 16 vCPUs (AMD EPYC).", "Together these used 36 vCPU-minutes."]}}